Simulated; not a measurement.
{"formula": "Lu5Pd2In4", "space_group": "Pbam", "property": "Bader charges", "method": {"name": "r²SCAN, with Bader's analysis of the density", "program": "our DFT code", "known_error": "In our tests on over 100 crystals, our DFT code's and VASP's mean charges of an element differed by 0.01 e in the median, and by about 0.3 e at most, in perchlorates, where our DFT code's match a calculation with all the electrons."}, "notes": ["Sites are numbered by element in the order of the structure's list, and are given only where an element's atoms differ by 0.05 e or more.", "A Bader charge is not an oxidation state: in a salt it's usually smaller, and in an alloy it also counts how the atoms share the space.", "Our own script averages the atoms' charges, and gives any maximum of the density on a bond between two like atoms of a non-metal or metalloid to those atoms.", "Electrons between the atoms, as in an electride, count as an atom's unless the density has a maximum there."], "structure": {"cell": {"a": 7.915, "b": 17.894, "c": 3.553}, "sites": [["Lu", "2a", 0, 0, 0], ["Lu", "4g", 0.1192, 0.4172, 0], ["Lu", "4g", 0.2449, 0.2195, 0], ["Pd", "4h", 0.0299, 0.3044, 0.5], ["In", "4h", 0.0765, 0.8508, 0.5], ["In", "4h", 0.208, 0.5673, 0.5]], "relaxed_in": "r²SCAN", "starting_structure": "a calculated one from the Materials Project"}, "values": {"mean_charges_e": {"Lu": 1.47, "Pd": -1.65, "In": -1.01}, "charges_of_unlike_sites_e": {"Lu1": 1.31, "Lu2": 1.42, "Lu3": 1.6, "In1": -0.87, "In2": -1.15}, "mean_basin_volumes_Å3": {"Lu": 16.5, "Pd": 25.0, "In": 29.7}}, "ground_state": {"method": "r²SCAN", "program": "our DFT code", "energy_above_hull_meV_per_atom": 0, "magnetic_order": "none"}, "run_times": {"this_property": ["Our DFT code, r²SCAN single point with Bader charges (22 atoms, 200 k-points): 55 s on 16 vCPUs (AMD EPYC)."]}}